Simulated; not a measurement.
{"formula": "Cs2LiAl3F12", "space_group": "R-3m", "property": "point defect", "of": {"defect": "Li vacancy"}, "method": {"name": "HSE06 supercell at one k-point, with the atoms held where r²SCAN left them after a search in PBEsol, and corrected for its size", "program": "VASP 6.6.1, with our DFT code for the band gap and the permittivities, and pydefect 0.10.1 for the correction", "known_error": "This sort of defect wasn't checked systematically, but donors' levels deeper than 0.1 eV were 0.3 eV from measured ones on average, and anion vacancies' 0.5 eV; it binds localised holes less deeply than our study in r²SCAN, by up to 2 eV in the widest gaps."}, "notes": ["Charges from +1 to −1 were calculated, in a supercell of 72 atoms whose images lie 9.9 Å apart. There, at one mean-value k-point, away from Γ, VASP relaxed nine defect structures with PBEsol, and then, with r²SCAN, the best at each charge that the defect held. A relaxation stops, often at its first step in the second functional, once it is predicted to gain under 4 meV more in the first or 8 meV in the second, and that gain is counted. One that runs out of steps may have up to 50 meV left. The size correction (after Kumagai and Oba) uses a static permittivity of 5.5 to 8.2 by axis.", "The remaining notes are on the crystal's structure and ground state.", "The gap of a halide in r²SCAN is typically 25 to 35% too narrow, by our tests."], "caution": "Some of these results are doubtful; see the notes after them.", "values": {"host_band_gap_eV": 9.62, "stable_charges": [0, -1], "further_charges_may_be_stable": true, "transition_levels": [{"charges": "0/-1", "above_valence_band_eV": 1.52, "below_conduction_band_eV": 8.1}]}, "structure": {"cell": {"a": 6.974, "c": 17.488}, "sites": [["Cs", "6c", 0, 0, 0.373], ["Li", "3a", 0, 0, 0], ["Al", "9d", 0.5, 0, 0.5], ["F", "18h", 0.1255, 0.8745, 0.1821], ["F", "18h", 0.1385, 0.8615, 0.9317]], "relaxed_in": "r²SCAN", "starting_structure": "a measured one from the Crystallography Open Database"}, "ground_state": {"method": "r²SCAN", "program": "our DFT code", "energy_above_hull_meV_per_atom": 0, "magnetic_order": "none"}, "notes_on_the_results": {"notes": ["VASP then ran HSE06 on two of the defect's structures and on the perfect cell, with the atoms held. Those are the states that were stable in r²SCAN or might become so, and the hybrid hasn't tested any other charge. The valence-band top is the perfect cell's highest level, moved by r²SCAN's step from its k-point to the true top, and the gap of 9.6 eV is HSE06's by our DFT code.", "As the Fermi level rises through the gap, the defect's charge goes from 0 to −1. (0/−1) lies 1.52 eV above the valence-band top and 8.10 eV below the conduction-band bottom. No positive state was found to be stable in the gap (but no starting structure put a second hole into the first one's distortion).", "Counting from the valence-band top, the study from r²SCAN's energies, in the same gap, has (0/−1) at 3.13 eV. That study's energy at a charge of 0 isn't plain r²SCAN's, whose self-interaction tends to spread a carrier. The trapped hole's energy is taken from its orbital, as calculated in the same structure without that carrier.", "At a charge of −1, its 6 nearest F (at first 2.06 Å away) move about 0.15 Å outwards. At a charge of 0, with one unpaired electron and 96% of the atoms' spin on two F, its 6 nearest F (at first 2.06 Å away) move by up to 0.3 Å outwards.", "With self-interaction taken out, the study in r²SCAN traps a hole 3.13 eV from the valence-band top, at a charge of 0. Methods can differ by half an eV or more on such a carrier, even on one structure.", "HSE06 often makes so wide a gap too narrow, by a few tenths of an eV or, in the widest, by over 2 eV, so levels may lie further from one edge or both than is given, and one just inside the true gap may be missed."]}, "run_times": {"this_property": ["Our DFT code, r²SCAN single point (18 atoms, 50 k-points): 7 s on 4 vCPUs (AMD EPYC).", "Our DFT code, HSE06 single point with band energies (18 atoms, 3×3×3 k-mesh, bands at 1 k-point): 25 s on 16 vCPUs (AMD EPYC).", "Our DFT code, r²SCAN single point with band energies (18 atoms, 108 k-points, bands at 4 k-points): 10 s on 4 vCPUs (AMD EPYC).", "Our DFT code, r²SCAN DFPT Γ-point phonons, permittivity and Born charges with their ground state (18 atoms, 50 k-points, further k-points of its own for the field's response): 27 s on 16 vCPUs (AMD EPYC).", "pydefect, finite-size charge corrections, 14 runs: 2 to 3 s each on 4 vCPUs, summing to 31 s.", "Its runs, timed or not, include those on the perfect crystal, and the semilocal search for the defect's structures."]}}